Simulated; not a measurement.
{"formula": "La5YCo3", "space_group": "C2/m", "property": "relaxed structure and formation energy", "method": {"name": "r²SCAN", "program": "dft", "known_error": "On alloys and other crystals with few anions or none in our tests, it missed measured formation enthalpies by 0.05 eV per atom and volumes by 1.5% on average. Its competing phases and elements may have used any of our builds. Put on one zero, their energies agreed within 0.13 meV per atom in nine of ten, but about one magnetic run in fifty ended in another state."}, "notes": ["A learned potential took the relaxation's first steps, and DFT finished it. No distortion of lower symmetry was looked for, except any that an order of spins or orbitals brings, so the crystal may be unstable against one.", "The hull is built from a list of measured and predicted phases of these elements, in the same method. Most of those were relaxed by a learned potential and then loosely by DFT, which in a few left the potential's cell as it was.", "In our tests the cohesive energies of 22 transition metals missed by 0.4 eV per atom on average, and a compound carries its elements' errors in proportion.", "The states at the Fermi level are averaged over about 0.1 eV.", "A label such as La1 counts that element's sites, in the structure's order.", "The formation energy is relative to double hcp La, hcp Y (ferromagnetic in r²SCAN, unlike the real metal; the moments lower that metal by about 40 meV per Y atom) and ferromagnetic fcc Co (lower in r²SCAN than its usual form).", "Our list of phases has no other structure of this formula, so none was compared.", "r²SCAN puts the magnetic metals Cr, Fe and Co too low in energy beside many of their compounds, so one that has been made can seem unstable, most of all where that element is among its competing phases. In our tests, the formation energies of CoSb, Co₂P, Zr₂Co, HfCo₂, FeGe, FeSi and Cr₃Si lay about 0.1 to 0.2 eV per atom above measured ones, but those of Pt's alloys with Cr or Fe (CrPt₃, FePt, FePt₃ and Fe₃Pt) lay about as far below."], "values": {"formation_energy_eV_per_atom": 0.027, "energy_above_hull_meV_per_atom": 101, "cohesive_energy_eV_per_atom": 4.19, "band_gap_eV": 0.0, "states_at_fermi_level_per_eV_per_atom": 0.72, "unenhanced_sommerfeld_coefficient_mJ_per_K2_per_mol_of_atoms": 1.69, "density_g_per_cm3": 5.97, "volume_Å3_per_atom": 29.67, "magnetic_order": "none", "dimensions_of_bonding": 3, "is_polar": false, "nearest_neighbours_Å": {"La–Co": 2.64, "Y–Co": 2.72}, "neighbours": {"La1": "3 Co (2 at 2.70 and 1 at 2.90 Å), 7 La at 3.56 to 4.05 Å and 4 Y (2 at 3.93 and 2 at 4.00 Å)", "La2": "3 Co (1 at 2.64, 1 at 2.69 and 1 at 2.98 Å), 1 Y at 3.51 Å and 9 La at 3.92 to 4.09 Å [1 more Y at 4.08 Å]", "La3": "3 Co (1 at 2.64, 1 at 2.66 and 1 at 2.98 Å, the nearest two 98° apart), 10 La (1 at 3.47 and 9 at 3.95 to 4.09 Å) and 1 Y at 4.04 Å", "La4": "3 Co (1 at 2.67, 1 at 2.69 and 1 at 2.94 Å), 9 La (1 at 3.49 and 8 at 3.95 to 4.10 Å) and 2 Y at 3.87 and 3.96 Å", "Y": "3 Co (1 at 2.72, 1 at 2.75 and 1 at 2.82 Å) and 1 La at 3.51 Å", "Co1": "4 La (2 at 2.64 and 2 at 2.90 Å) and 2 Y at 2.75 Å", "Co2": "6 La (4 at 2.69 and 2 at 2.98 Å) [octahedron, uneven bonds, angles 81 to 99°]", "Co3": "5 La (2 at 2.67, 2 at 2.70 and 1 at 2.98 Å) and 1 Y at 2.82 Å", "Co4": "5 La at 2.64 to 2.94 Å and 1 Y at 2.72 Å"}, "lowest_mixture_of_other_formulas": [{"formula": "La4Co", "space_group": "I4_1/amd", "share_of_atoms": 0.694, "formation_energy_eV_per_atom": -0.05, "structure_is_from": "Alexandria"}, {"formula": "Y3Co8", "space_group": "Im-3m", "share_of_atoms": 0.183, "formation_energy_eV_per_atom": -0.14, "structure_is_by_analogy": true}, {"formula": "YCo", "space_group": "R-3m", "share_of_atoms": 0.122, "formation_energy_eV_per_atom": -0.116, "structure_is_from": "the Materials Project"}], "energy_above_that_mixture_meV_per_atom": 101}, "structure": {"cell": {"a": 12.416, "b": 9.364, "c": 10.178, "beta": 115.5}, "sites": [["La", "4g", 0, 0.3099, 0], ["La", "4i", 0.1056, 0, 0.287], ["La", "4i", 0.4392, 0, 0.6246], ["La", "8j", 0.1657, 0.1863, 0.6724], ["Y", "4i", 0.233, 0, 0.039], ["Co", "2a", 0, 0, 0], ["Co", "2c", 0, 0, 0.5], ["Co", "4i", 0.3321, 0, 0.8364], ["Co", "4i", 0.3361, 0, 0.3352]], "relaxed_in": "r²SCAN", "before_relaxation": {"source": "a calculated one from the Alexandria database", "space_group": "C2/m", "cell": {"a": 12.436, "b": 9.298, "c": 10.169, "beta": 114.73}, "sites": [["La", "4g", 0, 0.3043, 0], ["La", "4i", 0.1013, 0, 0.2929], ["La", "4i", 0.4378, 0, 0.6299], ["La", "8j", 0.1676, 0.1936, 0.6722], ["Y", "4i", 0.233, 0, 0.0358], ["Co", "2a", 0, 0, 0], ["Co", "2c", 0, 0, 0.5], ["Co", "4i", 0.3333, 0, 0.8345], ["Co", "4i", 0.3339, 0, 0.3341]]}}, "notes_on_the_results": {"notes": ["No lower state came from starting with parallel spins."]}, "run_times": {"relaxation_and_ground_state": ["The learned potential PET-OMat, first guess at the structure, which DFT may not use (18 atoms): 8 s on 4 vCPUs (Intel Xeon).", "r²SCAN single point (18 atoms, 18 k-points, spin-polarised): 85 s on 4 vCPUs (Intel Xeon).", "r²SCAN single point, 4 runs (18 atoms): from 12 s (100 k-points, light settings) to 73 s (100 k-points, spin-polarised, light settings) on 16 vCPUs, summing to 2.3 min.", "r²SCAN relaxation (18 atoms, 75 k-points, 7 steps): 47 s on 16 vCPUs (Intel Xeon).", "r²SCAN single point with band energies (18 atoms, 100 k-points, bands at 140 k-points): 33 s on 16 vCPUs (AMD EPYC).", "Together these used 65 vCPU-minutes."]}}